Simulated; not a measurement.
{"formula": "ThTe2Cl2", "space_group": "C2/m", "property": "plasma frequency and Fermi velocity", "method": {"name": "r²SCAN+rVV10", "program": "The DFT code and BoltzTraP2 26.3.1", "known_error": "In our tests on 28 metals, its plasma frequencies missed the measured ones by 13% in the median and were mostly too high, most of all in the magnets Fe and FeSn, at 1.7 and 2.6 times the measured."}, "notes": ["BoltzTraP2 interpolated the bands from 4514 irreducible k-points. The sums over the Fermi surface are at 300 K, without spin–orbit coupling. The plasma frequency is Drude's, unscreened. All electrons are taken to have one mean free path λ, which isn't calculated. Correlations that make electrons heavier are left out."], "caution": "Some of these results are doubtful; see the notes after them.", "values": {"plasma_frequency_eV": 3.15, "rms_fermi_velocity_1e5_m_per_s": 7.93, "resistivity_times_mean_free_path_1e-16_ohm_m2": 44.3, "lowest_plasma_frequency_eV": 0.08, "highest_plasma_frequency_eV": 4.97, "resistivity_times_mean_free_path_along_best_axis_1e-16_ohm_m2": 20.7, "resistivity_times_mean_free_path_along_worst_axis_1e-16_ohm_m2": null}, "structure": {"cell": {"a": 7.052, "b": 13.891, "c": 7.117, "beta": 114.04}, "sites": [["Th", "4g", 0, 0.1512, 0], ["Te", "4i", 0.1374, 0, 0.3767], ["Te", "4i", 0.379, 0, 0.1357], ["Cl", "8j", 0.2061, 0.2188, 0.7546]], "relaxed_in": "r²SCAN+rVV10", "starting_structure": "a calculated one, made by putting other elements into a structure from the Materials Project or the Crystallography Open Database and relaxing it with the learned potential PET-OMat"}, "ground_state": {"method": "r²SCAN+rVV10", "program": "dft", "energy_above_hull_meV_per_atom": 44, "magnetic_order": "none"}, "notes_on_the_results": {"notes": ["The plasma frequency is 4.97 eV along [10−1], 2.24 along [101] and 0.08 along b, with a root mean square of 3.15. On their own k-mesh, these sums have 0.19 states per eV and atom at the Fermi level.", "The resistivity times λ is 20.7 × 10⁻¹⁶ Ω m² along [10−1], 51.5 along [101] and 32000 along b, with a harmonic mean of 44.3. A product of over 999 isn't given as a value, since it is only rough, and the k-mesh's noise can make it far too low.", "A plasma frequency under 0.2 eV may be mostly the k-mesh's noise.", "The remaining notes are on the crystal's structure and ground state.", "The crystal's strongest bonds, judged by their lengths, formed layers before its relaxation, and now form a three-dimensional network."]}, "run_times": {"this_property": ["r²SCAN+rVV10 single point with band energies, 11 runs (10 atoms, 180 k-points): from 12 s (bands at 78 k-points) to 80 s (bands at 1,505 k-points) on 16 vCPUs, summing to 5.8 min.", "BoltzTraP2, band interpolation and Boltzmann transport, 4 runs (10 atoms, 2 bands): from 4 s (546 irreducible k-points) to 15 s (1,450 irreducible k-points) on 4 vCPUs (AMD EPYC), summing to 30 s.", "BoltzTraP2, band interpolation and Boltzmann transport (10 atoms, 2 bands, 4,514 irreducible k-points): 58 s on 32 vCPUs (AMD EPYC).", "Together these used 2.1 vCPU-hours."]}}